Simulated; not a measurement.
{"formula": "Cs2(O2)F6", "space_group": "P1", "property": "band gap", "method": {"name": "HSE06, without phonons or spin–orbit coupling, but for the values that name the coupling", "program": "dft", "known_error": "In our tests on 150 semiconductors to which it gave 1 to 4 eV, HSE06 missed the measured gap by 0.3 eV on average, and was up to about 1 eV too narrow in ionic ones."}, "notes": ["Coordinates of k are in the reciprocal axes of the conventional cell.", "The remaining notes are on the crystal's structure and ground state.", "DFT overbinds the F₃⁻ ion. In our test of the free ion, F⁻ and F₂ bind by 1.03 eV in CCSD(T), but by 1.76 in r²SCAN and 1.24 in HSE06. So a crystal that holds it can seem more stable than it is, by about that difference for each ion. In our tests on three salts of Br₃⁻ and I₃⁻, which are measured from the solid halogens, r²SCAN and HSE06 differed by under 0.1 eV, against 0.6 to 0.7 for those of F₃⁻."], "caution": "The crystal's structure or ground state is in some doubt; see the notes after the results.", "values": {"band_gap_eV": 2.85, "gap_type": "direct", "valence_top_at": "zone-boundary point k = (0, 0.5, 0)", "conduction_bottom_at": "zone-boundary point k = (0, 0.5, 0)", "least_direct_gap_eV": 2.85, "band_gap_with_spin_orbit_eV": 2.85}, "structure": {"cell": {"a": 5.598, "b": 6.473, "c": 6.263, "alpha": 62.91, "beta": 88.33, "gamma": 89.88}, "sites": [["Cs", "1a", 0, 0, 0], ["Cs", "1a", 0.4846, 0.2916, 0.391], ["O", "1a", 0.8053, 0.6118, 0.752], ["O", "1a", 0.9475, 0.6812, 0.5953], ["F", "1a", 0.4585, 0.7158, 0.4865], ["F", "1a", 0.4865, 0.929, 0.2105], ["F", "1a", 0.5058, 0.1705, 0.9181], ["F", "1a", 0.9386, 0.4961, 0.0214], ["F", "1a", 0.982, 0.0071, 0.5052], ["F", "1a", 0.9894, 0.4427, 0.5076]], "relaxed_in": "r²SCAN", "starting_structure": "a calculated one from the Alexandria database"}, "ground_state": {"method": "r²SCAN", "program": "dft", "energy_above_hull_meV_per_atom": 29, "band_gap_eV": 1.84, "magnetic_order": "none"}, "notes_on_the_results": {"notes": ["Spin–orbit coupling doesn't change the gap in r²SCAN on this structure, and so is taken not to change HSE06's.", "The remaining notes are on the crystal's structure and ground state.", "The crystal's relaxation moved far from the starting structure."]}, "run_times": {"this_property": ["HSE06 single point with band energies (10 atoms, 48 k-points, bands at 5 k-points): 17 s on 16 vCPUs (AMD EPYC).", "r²SCAN+SOC single point with band energies (10 atoms, 48 k-points, with a search for the band edges over many further k-points): 31 s on 16 vCPUs (Intel Xeon).", "Together these used 13 vCPU-minutes.", "Of these, the runs added for a study of the band edges with spin–orbit coupling (methods run: r²SCAN+SOC) used 8.3 vCPU-minutes.", "A calculation may also rest on runs that weren't added for it."]}}